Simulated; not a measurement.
{"formula": "MgAl2O4", "space_group": "Fd-3m", "property": "a dopant's or impurity's charge states, levels and formation energy", "of": {"defect": "Ir on Mg's site"}, "series": ["Guests on Mg's site in MgAl2O4 (Fd-3m)", "Ir on Mg's site in different crystals"], "results": {"r²SCAN": {"method": {"name": "r²SCAN supercell at one k-point, searched from several starting structures in PBEsol, corrected for its size, and set against HSE06's band edges, with the energies of the states that are stable or nearly so from a larger supercell of 182 atoms", "program": "VASP 6.6.1 for the supercells and the alignment of the band edges, and our DFT code for the host's permittivities, gap in HSE06 and competing phases, with our own scripts for the search, the relaxations and the size correction", "known_error": "As it's run here, against 33 measured levels of 4d and 5d metals on a site (21 in Si or Ge), this method was 0.18 eV off on average, or 14% of the gap (35% at worst), and mostly too high, where guessing mid-gap is 26% off. Any that it didn't find in the gap (5) count as at its edge. That passed our mark. The tests of the method as it's run here weren't blind: the calculation, and our rules for which values count, were refined after results on those cases had been seen, though nothing was fitted to them. Formation energies were checked only for 8 interstitial 3d metals in Si, and were 0.43 eV (16%) from measured ones on average, and mostly too low.", "formation_energies": "They are VASP's, all lowered by 0.12 eV, which is our DFT code's difference from it on single points at a charge of 0, each with its own elements. That is because VASP's PAW files here are lighter. At a charge of +3 the shifted energy still lies about 0.24 eV above our DFT code's."}, "values": {"host_band_gap_in_HSE06_eV": 7.18, "stable_charges": [3, 2, 1, 0, -2, -3], "further_charges_may_be_stable": true, "transition_levels": [{"charges": "+3/+2", "above_valence_band_eV": 1.28, "below_conduction_band_eV": 5.9}, {"charges": "+2/+1", "above_valence_band_eV": 2.2, "below_conduction_band_eV": 4.98}, {"charges": "+1/0", "above_valence_band_eV": 3.13, "below_conduction_band_eV": 4.05}, {"charges": "0/-2", "above_valence_band_eV": 5.65, "below_conduction_band_eV": 1.53}, {"charges": "-2/-3", "above_valence_band_eV": 6.51, "below_conduction_band_eV": 0.68}], "formation_energy_with_fermi_level_at_valence_band_top_eV": {"+3": -2.46, "+1": 1.03, "0": 4.16, "-1": 9.82, "-2": 15.47, "-3": 21.98}, "formation_energy_with_fermi_level_in_mid_gap_eV": 4.16, "growth_for_these_energies": {"favours_the_defect": "most", "chemical_potentials_from_elements_at_0_K_eV": {"Ir": 0.0, "Mg": -4.82}, "in_equilibrium_with": ["elemental Ir", "solid IrO₂ from the Materials Project", "solid Al₂O₃ from the Materials Project"]}, "unpaired_electrons": {"+3": 0, "+2": 1, "+1": 2, "0": 3, "-2": 1, "-3": 0}, "capture_of_a_carrier": {"charge_before": 1, "captures": "electron", "zero_phonon_line_eV": 4.05, "relaxation_energy_eV": 1.22, "mean_phonon_energy_meV": 79, "huang_rhys_factor": 15.5, "classical_barrier_to_nonradiative_capture_eV": 1.64, "emission_peak_if_radiative_eV": 2.83, "emission_width_at_300_K_eV": 0.76}}, "bader_charges": {"method": "Bader's partition of r²SCAN's density in our DFT code, on VASP's structures and spins, in units of e. They are usually much smaller than formal charges.", "by_the_cell's_charge": {"+3": {"guest": 1.89, "atom_that_it_replaces": 1.75, "nearest_neighbours": [{"element": "O", "count": 4, "mean_charge": -1.22, "in_the_perfect_crystal": -1.73}]}, "+2": {"guest": 1.64, "atom_that_it_replaces": 1.75, "nearest_neighbours": [{"element": "O", "count": 4, "mean_charge": -1.34, "in_the_perfect_crystal": -1.73}]}, "+1": {"guest": 1.35, "atom_that_it_replaces": 1.75, "nearest_neighbours": [{"element": "O", "count": 4, "mean_charge": -1.46, "in_the_perfect_crystal": -1.73}]}, "0": {"guest": 0.99, "atom_that_it_replaces": 1.75, "nearest_neighbours": [{"element": "O", "count": 4, "mean_charge": -1.56, "in_the_perfect_crystal": -1.73}]}, "−2": {"guest": -0.28, "atom_that_it_replaces": 1.75, "nearest_neighbours": [{"element": "O", "count": 2, "mean_charge": -1.56, "in_the_perfect_crystal": -1.73}]}, "−3": {"guest": -0.89, "atom_that_it_replaces": 1.75, "nearest_neighbours": [{"element": "O", "count": 2, "mean_charge": -1.61, "in_the_perfect_crystal": -1.73}]}}}, "second_code": {"method": "Our DFT code repeated the stable states in r²SCAN as single points on VASP's structures and spins, with its own PAW files and its own energies of the elements. It then searched each for a lower electronic state, with the spin free and the atoms held. The structures, the band edges, any change in a larger supercell and any hydrogen-like estimate are taken from the first calculation, so those aren't checked.", "levels_above_valence_band": {"(+3/+2)": {"VASP_eV": 1.28, "dft_eV": 1.41, "difference_as_percent_of_the_gap": 1.8}, "(+2/+1)": {"VASP_eV": 2.2, "dft_eV": 2.27, "difference_as_percent_of_the_gap": 1.0}, "(+1/0)": {"VASP_eV": 3.13, "dft_eV": 3.17, "difference_as_percent_of_the_gap": 0.6}, "(0/−2)": {"VASP_eV": 5.65, "dft_eV": 5.62, "difference_as_percent_of_the_gap": -0.5}, "(−2/−3)": {"VASP_eV": 6.51, "dft_eV": 6.52, "difference_as_percent_of_the_gap": 0.2}}, "formation_energy_from_the_elements_in_mid_gap": {"VASP_eV": 9.09, "dft_eV": 8.98, "difference_as_percent": -1.3}, "search_by_charge": {"+3": "It found no state more than 0.05 eV lower.", "+2": "It found no state more than 0.05 eV lower.", "+1": "It found no state more than 0.05 eV lower.", "0": "It found no state more than 0.05 eV lower.", "−2": "It found no state more than 0.05 eV lower.", "−3": "It found no state more than 0.05 eV lower."}}, "g0w0": {"method": "Our DFT code ran G₀W₀ from r²SCAN, without spin–orbit coupling, on the host's own cell, with a k-mesh of 3×3×3, and on the defect's closed shells, with the supercell's 84 sites and one k-point. A closed shell's quasiparticle gives the level with the atoms held, and our own code corrects that for the cell's size, taking its charge as a point. VASP's energy of the relaxation that follows is added where an electron leaves, and subtracted where one arrives. A level that takes several electrons at once is the mean of its steps. These levels weren't converged in the cell's size or checked against measurements, and a d or f level can depend strongly on the functional from which G₀W₀ starts.", "host's_gap_eV": 8.76, "levels": {"(+3/+2)": {"r²SCAN's_level_as_percent_of_HSE06's_gap": 18, "G₀W₀'s_level_above_its_valence_band_eV": 1.71, "as_percent_of_its_gap": 20, "steps": [{"from_charge": 3, "to_charge": 2, "G₀W₀'s_level_with_the_atoms_held_eV": 2.88, "change_in_a_larger_supercell_eV": 0.01}]}, "(−2/−3)": {"r²SCAN's_level_as_percent_of_HSE06's_gap": 91, "G₀W₀'s_level_above_its_valence_band_eV": 7.38, "as_percent_of_its_gap": 84, "steps": [{"from_charge": -3, "to_charge": -2, "G₀W₀'s_level_with_the_atoms_held_eV": 6.12, "change_in_a_larger_supercell_eV": 0.09}]}}}}, "HSE06": {"method": {"name": "HSE06 supercell at one k-point, with the atoms relaxed from where r²SCAN left them after a search in PBEsol, and also from where the other hybrid did, and corrected for its size, with r²SCAN's changes of energy in a larger supercell of 182 atoms", "program": "Our DFT code, after the semilocal runs in VASP 6.6.1, with our own scripts for the search, the relaxations and the size correction", "known_error": "As it's run here, against 33 measured levels of 4d and 5d metals on a site (21 in Si or Ge), this method was 0.12 eV off on average, or 10% of the gap (32% at worst), and mostly too high, where guessing mid-gap is 26% off. Any that it didn't find in the gap (6) count as at its edge. That passed our mark. The tests of the method as it's run here weren't blind: the calculation, and our rules for which values count, were refined after results on those cases had been seen, though nothing was fitted to them."}, "values": {"host_band_gap_eV": 7.18, "stable_charges": [3, 2, 1, 0, -2, -3], "further_charges_may_be_stable": true, "transition_levels": [{"charges": "+3/+2", "above_valence_band_eV": 1.18, "below_conduction_band_eV": 6.0}, {"charges": "+2/+1", "above_valence_band_eV": 2.04, "below_conduction_band_eV": 5.14}, {"charges": "+1/0", "above_valence_band_eV": 3.0, "below_conduction_band_eV": 4.18}, {"charges": "0/-2", "above_valence_band_eV": 5.6, "below_conduction_band_eV": 1.58}, {"charges": "-2/-3", "above_valence_band_eV": 6.43, "below_conduction_band_eV": 0.75}], "capture_of_a_carrier": {"charge_before": 1, "captures": "electron", "zero_phonon_line_eV": 4.18, "relaxation_energy_eV": 1.32, "mean_phonon_energy_meV": 80, "huang_rhys_factor": 16.5, "classical_barrier_to_nonradiative_capture_eV": 1.54, "emission_peak_if_radiative_eV": 2.86, "emission_width_at_300_K_eV": 0.8}}}, "DD-RSH-CAM": {"method": {"name": "DD-RSH-CAM supercell at one k-point, with the atoms relaxed from where r²SCAN left them after a search in PBEsol, and corrected for its size, with r²SCAN's changes of energy in a larger supercell of 182 atoms", "program": "Our DFT code, after the semilocal runs in VASP 6.6.1, with our own scripts for the search, the relaxations and the size correction", "known_error": "As it's run here, against 31 measured levels of 4d and 5d metals on a site (21 in Si or Ge), this method was 0.17 eV off on average, or 13% of the gap (32% at worst), and mostly too high, where guessing mid-gap is 25% off. Any that it didn't find in the gap (6) count as at its edge. That passed our mark. It gave no value for 2 more. The tests of the method as it's run here weren't blind: the calculation, and our rules for which values count, were refined after results on those cases had been seen, though nothing was fitted to them."}, "values": {"host_band_gap_eV": 9.23, "stable_charges": [3, 2, 1, 0, -2, -3], "further_charges_may_be_stable": true, "transition_levels": [{"charges": "+3/+2", "above_valence_band_eV": 2.29, "below_conduction_band_eV": 6.94}, {"charges": "+2/+1", "above_valence_band_eV": 3.14, "below_conduction_band_eV": 6.09}, {"charges": "+1/0", "above_valence_band_eV": 3.97, "below_conduction_band_eV": 5.27}, {"charges": "0/-2", "above_valence_band_eV": 7.27, "below_conduction_band_eV": 1.96}, {"charges": "-2/-3", "above_valence_band_eV": 8.02, "below_conduction_band_eV": 1.21}], "capture_of_a_carrier": {"charge_before": 1, "captures": "electron", "zero_phonon_line_eV": 5.27, "relaxation_energy_eV": 1.51, "mean_phonon_energy_meV": 83, "huang_rhys_factor": 18.2, "classical_barrier_to_nonradiative_capture_eV": 2.34, "emission_peak_if_radiative_eV": 3.76, "emission_width_at_300_K_eV": 0.87}}}}, "formation_energy_from_the_elements_in_mid_gap": {"about": "The guest comes from its element at 0 K, and any atom that it replaces returns to its own, so no compound limits their chemical potentials. The Fermi level is in the middle of HSE06's gap, and each method has its own lowest charge there. The elements have r²SCAN's structures and magnetic orders in each method, but for weak moments and moves worth under 0.05 eV, and any change that r²SCAN found in a larger supercell is added in each. Unless it's noted otherwise, the r²SCAN and rev-vdW-DF2 values are VASP's, shifted by our DFT code's difference from it on single points in r²SCAN. The HSE06 value comes from the same code and supercells as its levels, with no dispersion forces. The rev-vdW-DF2 value comes from single points in VASP on r²SCAN's structures and spins, at each charge within 0.5 eV of the lowest in r²SCAN. HSE06's and rev-vdW-DF2's formation energies haven't been checked against measurements. HSE06's value rests on elemental Ir, and a hybrid is poorly suited to a metal with partly filled d bands.", "r²SCAN": {"program": "VASP, shifted towards our DFT code", "charge": 0, "energy_eV": 8.98}, "HSE06": {"program": "our DFT code", "charge": 0, "energy_eV": 8.5, "by_charge_with_fermi_level_at_valence_band_top_eV": {"+3": 2.28, "+2": 3.46, "+1": 5.5, "0": 8.5, "−2": 19.7, "−3": 26.13}}, "rev-vdW-DF2": {"program": "VASP, shifted towards our DFT code", "charge": 0, "energy_eV": 9.37}, "agreement": {"on_the_sign": "they agree", "spread_eV": 0.87, "spread_as_percent_of_the_mean_size": 10}}, "explaining_quantities": {"about": "These are for the first supercell, and the charges that came out stable, except those whose energy is only an estimate. Each functional relaxes from the last one's structure, and stops once it's predicted to gain under 8 meV more (16 in r²SCAN, after its first step), so distances may be a few hundredths of an Å off its own minimum, or still the last one's. One k-point can split bonds that should be equal, by as much as 6% for a soft centre in a narrow gap, and so a splitting of that size doesn't show a real distortion. A guest's move off its site may be false too. Orbitals are Kohn–Sham ones at the supercell's one k-point, which misses the band edges, and count from that functional's own valence-band top with no correction for the cell's charge, so they aren't transition levels. The nearest atoms needn't all be bonded.", "host_band_edges_on_r²SCAN's_structure_with_the_mean_potentials_aligned": {"r²SCAN": {"valence_band_top_eV": 0.0, "conduction_band_bottom_eV": 6.2}, "HSE06": {"valence_band_top_eV": -0.86, "conduction_band_bottom_eV": 6.32}}, "host_static_permittivity_in_r²SCAN_principal_values": [8.0, 8.0, 8.0], "r²SCAN": {"moments_and_shares": "within VASP's atomic spheres", "nearest_atoms_of_the_replaced_atom_Å": {"O": [1.94, 1.94, 1.94, 1.94]}, "by_charge": {"+3": {"nearest_atoms_Å": {"O": [1.86, 1.86, 1.86, 1.93]}, "guest_off_its_site_Å": 0.1, "largest_move_of_a_host_atom_Å": 0.13, "the_cell's_moment_μB": 0, "highest_filled_orbital": {"eV": 0.16, "percent_on_the_guest": 44}, "lowest_empty_orbital": {"eV": 1.79, "percent_on_the_guest": 60}}, "+2": {"nearest_atoms_Å": {"O": [1.93, 1.93, 1.96]}, "guest_off_its_site_Å": 0.17, "largest_move_of_a_host_atom_Å": 0.17, "the_cell's_moment_μB": 1, "moment_on_the_guest_μB": 0.65, "highest_filled_orbital": {"eV": 1.3, "percent_on_the_guest": 57}, "lowest_empty_orbital": {"eV": 2.18, "percent_on_the_guest": 64}}, "+1": {"nearest_atoms_Å": {"O": [1.96, 1.96, 2.06, 2.07]}, "guest_off_its_site_Å": 0.17, "largest_move_of_a_host_atom_Å": 0.19, "the_cell's_moment_μB": 2, "moment_on_the_guest_μB": 1.41, "highest_filled_orbital": {"percent_on_the_guest": 64}, "lowest_empty_orbital": {"eV": 2.78, "percent_on_the_guest": 66}}, "0": {"nearest_atoms_Å": {"O": [2.08, 2.08, 2.08, 2.08]}, "guest_off_its_site_Å": 0.0, "largest_move_of_a_host_atom_Å": 0.14, "the_cell's_moment_μB": 3, "moment_on_the_guest_μB": 2.19, "highest_filled_orbital": {"eV": 2.51, "percent_on_the_guest": 85}, "lowest_empty_orbital": {"eV": 4.71, "percent_on_the_guest": 82}}, "-2": {"nearest_atoms_Å": {"O": [2.01, 2.58], "Al": [2.48]}, "guest_off_its_site_Å": 0.81, "largest_move_of_a_host_atom_Å": 0.97, "the_cell's_moment_μB": 1, "moment_on_the_guest_μB": 0.83, "highest_filled_orbital": {"eV": 3.85, "percent_on_the_guest": 86}, "lowest_empty_orbital": {"eV": 4.62, "percent_on_the_guest": 84}}, "-3": {"nearest_atoms_Å": {"O": [2.06, 2.59], "Al": [2.41]}, "guest_off_its_site_Å": 0.82, "largest_move_of_a_host_atom_Å": 1.02, "the_cell's_moment_μB": 0, "highest_filled_orbital": {"eV": 4.38, "percent_on_the_guest": 87}, "lowest_empty_orbital": {"eV": 7.05, "percent_on_the_guest": 8}}}}, "HSE06": {"moments_and_shares": "Hirshfeld's and Voronoi's, in our DFT code", "nearest_atoms_of_the_replaced_atom_Å": {"O": [1.94, 1.94, 1.94, 1.94]}, "by_charge": {"+3": {"nearest_atoms_Å": {"O": [1.83, 1.84, 1.83, 1.89]}, "guest_off_its_site_Å": 0.09, "largest_move_of_a_host_atom_Å": 0.14, "the_cell's_moment_μB": 0, "highest_filled_orbital": {"eV": 0.23, "percent_on_the_guest": 34}, "lowest_empty_orbital": {"eV": 3.25, "percent_on_the_guest": 50}}, "+2": {"nearest_atoms_Å": {"O": [1.93]}, "guest_off_its_site_Å": 0.17, "largest_move_of_a_host_atom_Å": 0.17, "the_cell's_moment_μB": 1, "moment_on_the_guest_μB": 0.66, "highest_filled_orbital": {"eV": 1.39, "percent_on_the_guest": 46}, "lowest_empty_orbital": {"eV": 3.59, "percent_on_the_guest": 55}}, "+1": {"nearest_atoms_Å": {"O": [1.94, 1.94, 2.04]}, "guest_off_its_site_Å": 0.17, "largest_move_of_a_host_atom_Å": 0.18, "the_cell's_moment_μB": 2, "moment_on_the_guest_μB": 1.44, "highest_filled_orbital": {"percent_on_the_guest": 52}, "lowest_empty_orbital": {"eV": 4.17, "percent_on_the_guest": 56}}, "0": {"nearest_atoms_Å": {"O": [2.06, 2.06, 2.06, 2.06]}, "guest_off_its_site_Å": 0.0, "largest_move_of_a_host_atom_Å": 0.12, "the_cell's_moment_μB": 3, "moment_on_the_guest_μB": 2.26, "highest_filled_orbital": {"eV": 2.51, "percent_on_the_guest": 73}, "lowest_empty_orbital": {"eV": 6.19, "percent_on_the_guest": 67}}, "-2": {"nearest_atoms_Å": {"O": [1.98, 2.58], "Al": [2.48]}, "guest_off_its_site_Å": 0.81, "largest_move_of_a_host_atom_Å": 0.95, "the_cell's_moment_μB": 1, "moment_on_the_guest_μB": 0.81, "highest_filled_orbital": {"eV": 3.88, "percent_on_the_guest": 73}, "lowest_empty_orbital": {"eV": 6.21, "percent_on_the_guest": 71}}, "-3": {"nearest_atoms_Å": {"O": [2.07, 2.6], "Al": [2.38]}, "guest_off_its_site_Å": 0.83, "largest_move_of_a_host_atom_Å": 1.04, "the_cell's_moment_μB": 0, "highest_filled_orbital": {"eV": 4.37, "percent_on_the_guest": 74}, "lowest_empty_orbital": {"eV": 8.04, "percent_on_the_guest": 4}}}}, "DD-RSH-CAM": {"moments_and_shares": "Hirshfeld's and Voronoi's, in our DFT code", "by_charge": {"+5": {"is_settled": false, "nearest_atoms_Å": {"O": [1.77, 1.77, 1.77, 1.77]}, "guest_off_its_site_Å": 0.01, "largest_move_of_a_host_atom_Å": 0.2, "the_cell's_moment_μB": 2, "moment_on_the_guest_μB": 0.48, "highest_filled_orbital": {"eV": 0.11, "percent_on_the_guest": 25}, "lowest_empty_orbital": {"eV": 3.69, "percent_on_the_guest": 44}}, "+3": {"nearest_atoms_Å": {"O": [1.82, 1.82, 1.82, 1.85]}, "guest_off_its_site_Å": 0.04, "largest_move_of_a_host_atom_Å": 0.13, "the_cell's_moment_μB": 0, "highest_filled_orbital": {"eV": 0.16, "percent_on_the_guest": 30}, "lowest_empty_orbital": {"eV": 5.63, "percent_on_the_guest": 51}}, "+2": {"nearest_atoms_Å": {"O": [1.9, 1.9]}, "guest_off_its_site_Å": 0.14, "largest_move_of_a_host_atom_Å": 0.17, "the_cell's_moment_μB": 1, "moment_on_the_guest_μB": 0.7, "highest_filled_orbital": {"eV": 1.3, "percent_on_the_guest": 43}, "lowest_empty_orbital": {"eV": 5.91, "percent_on_the_guest": 56}}, "+1": {"nearest_atoms_Å": {"O": [1.93, 1.93, 2.03, 2.06]}, "guest_off_its_site_Å": 0.16, "largest_move_of_a_host_atom_Å": 0.17, "the_cell's_moment_μB": 2, "moment_on_the_guest_μB": 1.5, "highest_filled_orbital": {"eV": 1.79, "percent_on_the_guest": 48}, "lowest_empty_orbital": {"eV": 6.33, "percent_on_the_guest": 57}}, "0": {"nearest_atoms_Å": {"O": [2.07, 2.07, 2.07, 2.07]}, "guest_off_its_site_Å": 0.0, "largest_move_of_a_host_atom_Å": 0.12, "the_cell's_moment_μB": 3, "moment_on_the_guest_μB": 2.36, "highest_filled_orbital": {"eV": 2.44, "percent_on_the_guest": 73}, "lowest_empty_orbital": {"eV": 8.84, "percent_on_the_guest": 66}}, "-2": {"nearest_atoms_Å": {"O": [1.98, 2.62], "Al": [2.49]}, "guest_off_its_site_Å": 0.82, "largest_move_of_a_host_atom_Å": 0.93, "the_cell's_moment_μB": 1, "moment_on_the_guest_μB": 0.86, "highest_filled_orbital": {"eV": 4.22, "percent_on_the_guest": 61}, "lowest_empty_orbital": {"eV": 9.06, "percent_on_the_guest": 70}}, "-3": {"nearest_atoms_Å": {"O": [2.07, 2.62], "Al": [2.4]}, "guest_off_its_site_Å": 0.82, "largest_move_of_a_host_atom_Å": 1.02, "the_cell's_moment_μB": 0, "highest_filled_orbital": {"eV": 4.74, "percent_on_the_guest": 63}, "lowest_empty_orbital": {"eV": 10.17, "percent_on_the_guest": 3}}}}}, "structure": {"host": {"relaxed_in": "r²SCAN", "relaxed_by": "our DFT code", "origin_choice": 2, "cell": {"a": 8.085}, "sites": [["Mg", "8a", 0.125, 0.125, 0.125], ["Al", "16d", 0.5, 0.5, 0.5], ["O", "32e", 0.2636, 0.2636, 0.2636]], "starting_structure": "a measured one from the Crystallography Open Database"}, "defect_in_r²SCAN": {"supercell_vectors_Å": [[-8.085, -4.042, 4.042], [-4.042, 4.042, 8.085], [-4.042, 8.085, -4.042]], "the_16_nearest_atoms_from_the_guest_by_charge_Å": {"+3": [["O", -1.01, 1.2, -1.01], ["O", -0.98, -1.03, 1.2], ["O", 1.2, -1.03, -0.98], ["O", 1.11, 1.11, 1.11], ["O", -3.03, -0.84, -0.81], ["O", -0.81, -0.84, -3.03], ["O", -0.83, -3.1, -0.83], ["O", -3.06, 0.93, 0.95], ["O", 0.96, 0.93, -3.06], ["Al", -3.07, 1.05, -0.94], ["Al", -0.94, 1.05, -3.07], ["Al", -3.07, -0.97, 1.07], ["Al", 1.08, -0.97, -3.07], ["O", 0.96, -3.12, 0.96], ["Al", -0.94, -3.11, 1.07], ["Al", 1.08, -3.11, -0.94]], "+2": [["O", -1.22, 1.23, -0.86], ["O", 1.23, -1.22, -0.86], ["O", -1.07, -1.07, 1.24], ["O", 1.08, 1.08, 1.23], ["O", -0.87, -0.88, -2.88], ["O", 0.88, 0.88, -2.88], ["Al", -1.03, 1.03, -2.91], ["Al", 1.04, -1.03, -2.92], ["O", -3.13, -0.87, -0.72], ["O", 0.87, 3.15, -0.73], ["O", -0.88, -3.15, -0.75], ["O", 3.16, 0.89, -0.75], ["Al", -3.13, 1.04, -0.83], ["Al", 1.05, -3.13, -0.84], ["Al", 3.15, -1.03, -0.84], ["Al", -1.05, 3.14, -0.84]], "+1": [["O", 1.24, -1.23, -0.88], ["O", -1.24, 1.25, -0.86], ["O", -1.16, -1.15, 1.24], ["O", 1.16, 1.17, 1.25], ["O", -0.88, -0.88, -2.91], ["O", 0.88, 0.89, -2.91], ["Al", -1.03, 1.03, -2.89], ["Al", 1.03, -1.02, -2.9], ["O", -0.88, -3.15, -0.75], ["O", -3.16, -0.87, -0.73], ["O", 3.16, 0.89, -0.74], ["O", 0.87, 3.17, -0.73], ["Al", 1.04, -3.12, -0.84], ["Mg", -2.03, -2.01, -1.83], ["Al", 3.13, -1.03, -0.83], ["Al", -3.12, 1.04, -0.82]], "0": [["O", 1.2, -1.2, -1.2], ["O", -1.2, -1.19, 1.2], ["O", 1.2, 1.2, 1.2], ["O", -1.2, 1.2, -1.2], ["O", -0.9, -3.14, -0.89], ["O", 0.89, -3.14, 0.9], ["O", 3.14, 0.89, -0.89], ["Al", -1.02, -3.06, 1.02], ["Al", 1.02, -3.06, -1.02], ["Al", 3.07, -1.02, -1.02], ["Al", 3.06, 1.02, 1.03], ["O", -0.89, 0.89, 3.14], ["Al", -1.02, 1.02, -3.07], ["Al", -1.02, -1.02, 3.07], ["Al", 1.02, 1.02, 3.07], ["Al", -3.07, 1.02, -1.02]], "-2": [["O", -1.31, -0.48, -1.32], ["O", 1.39, 0.47, 1.37], ["Al", -0.73, 2.25, -0.72], ["O", -1.03, -1.97, 1.31], ["O", 1.33, -1.98, -1.04], ["Mg", -1.7, 1.13, 1.94], ["Mg", 1.96, 1.13, -1.72], ["O", 1.19, 2.56, -0.64], ["O", -0.63, 2.58, 1.19], ["Al", 1.26, 2.45, 1.26], ["Al", -2.96, 0.11, -0.87], ["Al", -0.86, 0.1, -2.96], ["O", -3.08, 0.04, 1.05], ["O", 1.06, 0.04, -3.09], ["O", -0.72, 0.13, 3.31], ["O", 3.32, 0.13, -0.73]], "-3": [["O", -1.33, 1.35, 0.52], ["O", 1.43, -1.44, -0.36], ["Al", -0.69, 0.7, -2.2], ["O", -1.05, -1.34, 1.95], ["O", 1.35, 1.07, 1.97], ["Mg", -1.65, -1.91, -1.1], ["Mg", 1.9, 1.66, -1.11], ["Al", 1.19, -1.19, -2.27], ["O", -0.65, -1.23, -2.63], ["O", 1.23, 0.66, -2.64], ["Al", -2.92, 0.85, -0.11], ["Al", -0.84, 2.94, -0.11], ["O", -3.08, -1.07, -0.05], ["O", 1.08, 3.09, -0.04], ["O", 3.32, 0.72, -0.12], ["O", -0.69, -3.34, -0.11]]}}}, "notes": {"on all the methods": ["Charges from +5 to −3 were calculated, in a supercell of 84 atoms whose images lie 9.9 Å apart. There, at one mean-value k-point, away from Γ, VASP relaxed 107 defect structures with PBEsol, and then, with r²SCAN, the best at each charge that the defect held. A relaxation stops, often at its first step in the second functional, once it is predicted to gain under 4 meV more in the first or 8 meV in the second (16 after its first step), and that gain is counted. One that runs out of steps may have up to 50 meV left. The size correction (after Kumagai and Oba) uses a static permittivity of 8.0. Of the structures in PBEsol, 56 began from random distortions, at charges of +4, +3, +2, +1, 0, −1, −2 and −3. Where PBEsol left other forms near the best there, the lowest few were relaxed in r²SCAN too. Last, six in PBEsol began from the best structure of a nearby charge. That stage, with its finds carried to nearby charges, lowered the first supercell's own state by 0.23 eV at −1 and 0.09 eV at −3. Since the first supercell's size can decide between close structures, two more of them, at a charge of −3, were relaxed in r²SCAN in a larger one too. No clearly lower state came of that.", "Only the nearest neighbours are listed, so longer bonds may be left out.", "Every value leaves out spin–orbit coupling, which in r²SCAN hardly changes the host's gap. It is strong in the 5d shell of Ir, so any level or spin that involves that shell is less sure.", "The host was relaxed with its symmetry kept. On a coarser k-mesh that both codes took, VASP's gap with the supercell's PAW files differs from our DFT code's in HSE06 by −0.018 eV (−0.3%), and in DD-RSH-CAM by −0.079 eV (−0.9%). The conduction-band bottom is set by our DFT code's gap, so depths below it from VASP's cells would change by as much against VASP's own.", "DD-RSH-CAM's share of exact exchange comes from the electronic permittivity in r²SCAN, and wasn't made self-consistent. Fitted to the screening in the random-phase approximation on r²SCAN's bands, its inverse range is 1.50 Å⁻¹.", "The search can still miss a lower structure. In 91 settled defects of a random sample, twelve further random starting structures at each charge that they held lowered the least energy at some Fermi level by over 0.1 eV in 11, in r²SCAN's first supercell. The median of those falls was 0.4 eV (17% of the gap), and the largest 1.9 eV. Counting unstable charges too, 27 of 424 states fell by over 0.1 eV. This record's values include no such further random structures.", "At a charge of −1 and −3, the stage with random starts replaced the search's earlier state, for a gain of under 0.5 eV. That earlier state may not have gone on to any larger supercell or hybrid, where it could be the lower. ", "To scale any error here, 0.1 eV is 1.4% of this crystal's gap in HSE06. The tests and other runs of ours that the methods' notes cite mostly used earlier builds of the programs."], "on r²SCAN": ["Aligned by the mean electrostatic potential, HSE06's valence-band top lies 0.86 eV below r²SCAN's, and its conduction-band bottom 0.11 eV above r²SCAN's, whose gap is 6.20 eV with the supercell's settings. Unless it is said below, a deep level stays put while those edges move, so its depth changes by that edge's shift.", "With r²SCAN, VASP also relaxed the states that are stable or nearly so in a larger supercell, of 182 atoms whose images lie 12.8 Å apart, and corrected them likewise. That changed their energies by +0.04 eV at +3, +0.05 eV at +2, +0.03 eV at +1, −0.03 eV at 0, +0.08 eV at −1, +0.19 eV at −2 and +0.29 eV at −3. The results include those changes, while the structures and the relaxation that follows a capture are the first cell's. Any other charge takes the change of the nearest one that was repeated. Counting from the valence-band top, the first cell alone gave (+3/+2) at 1.27 eV; (+2/+1) at 2.22 eV; (+1/0) at 3.19 eV; (0/−2) at 5.54 eV; (−2/−3) at 6.41 eV. A still larger cell might move (0/−2) by up to as much again, either way.", "The level (0/−2) takes more than one electron at once, but there the charge −1 lies 0.01 eV higher, so near that a negative U isn't shown.", "At a charge of +1, with two unpaired electrons and 78% of the atoms' spin on one Ir, it has 4 O at 1.96 to 2.07 Å, where Mg had 4 O at 1.94 Å. At a charge of 0, with three unpaired electrons and 82% of the atoms' spin on one Ir, it has 4 O at 2.08 Å, where Mg had 4 O at 1.94 Å. At a charge of +2, with one unpaired electron and 70% of the atoms' spin on one Ir, it has 4 O at 1.94 Å, where Mg had 4 O at 1.94 Å. At a charge of +3, it has 4 O at 1.86 to 1.93 Å, where Mg had 4 O at 1.94 Å.", "At a charge of +1 the defect can capture an electron from the conduction-band bottom, which frees 4.05 eV. The atoms then move, by 2.9 amu^½ Å in mass-weighted distance, and give 1.22 eV to phonons, so the emission peaks at 2.83 eV. Of that relaxation, 0.44 eV is the correction for the cell's size, mostly for the ions' polarisation beyond it. The motion and its forces are only those within the cell. By the forces that set off that motion, the phonons' mean energy is 79 meV, and so the Huang–Rhys factor is 16. That makes the band 0.73 eV wide at half its height in the cold, and 0.76 eV at 300 K. The two states' parabolas cross 1.6 eV up, which is the classical barrier to capture without light. Any error in HSE06's gap passes into these energies. Stiff modes rule the phonons' mean energy, so the Huang–Rhys factor is a lower bound. This isn't the light of a transition within Ir's own d or f shells, which wasn't calculated. In our tests of an earlier version of this method in GaN, emission peaks were 0.15 to 0.9 eV too low, or 4 to 26% of its gap.", "Where Ir has a partly filled d or f shell, its levels are less sure, since r²SCAN misplaces such a shell.", "With the Fermi level at the valence-band top, the formation energy is −0.44 eV at a charge of +5. By these runs that charge is never stable, and in a larger cell the defect may not keep it.", "O₂ is taken as no richer than at 1000 K and 1 bar, and all else is at 0 K. With the Fermi level less than 0.82 eV above the valence-band top its energy is below zero, so it would form until it had pushed the Fermi level back.", "The size correction reaches 4.2 eV in the first supercell, so the energy at a charge of +4, +3 and −3 is less sure. Its structure at a charge of −3 isn't described here, and may differ by bonds that are broken or made. HSE06 often makes so wide a gap too narrow, by a few tenths of an eV or, in the widest, by over 2 eV, so levels may lie further from one edge or both than is given, and one just inside the true gap may be missed. The edges' error also passes into the formation energies of charged states, and of those with a shallow or localised carrier.", "The chemical potentials rest on energies at 0 K in r²SCAN, by our DFT code, of the elements, the host and any competing phases, each relaxed within its symmetry and searched for lower magnetic states in small cells. Those phases were picked from lists of known and predicted crystals by earlier calculations and learned potentials' estimates, so one may have been missed. Unmeasured cells that seem to be only the host with a little of the guest weren't counted."], "on HSE06": ["Our DFT code then relaxed the perfect cell and ten of the defect's structures in HSE06, on the same lattice. The perfect cell's atoms hardly moved. The valence-band top and the gap of 7.18 eV are HSE06's by our DFT code for the crystal's own cell, whose atoms were relaxed likewise, but on a k-mesh and with its symmetry kept. That hardly changed the gap.", "At each structure's end our DFT code searched for a lower electronic state, with the net spin free. The atoms were held in that search, so it can miss a state that is lower only once they have moved. For the states that count it found none more than 0.03 eV lower.", "At a charge of +5 the defect was also relaxed from the structure and spin that it has in DD-RSH-CAM, which gave the state that counts, whose gain on relaxing is from there.", "With r²SCAN, VASP also relaxed the states that are stable or nearly so in a larger supercell, of 182 atoms whose images lie 12.8 Å apart, and corrected them likewise. That changed their energies by +0.04 eV at +3, +0.05 eV at +2, +0.03 eV at +1, −0.03 eV at 0, +0.08 eV at −1, +0.19 eV at −2 and +0.29 eV at −3. HSE06 wasn't run in that cell, and its energies at those charges are given the same changes. A still larger cell might move a level by up to as much again, either way. Any other charge takes the change of the nearest one that was repeated.", "As the Fermi level rises through the gap, the defect's charge goes from +3 to +2, then +1, then 0, then −2, then −3. (+3/+2) lies 1.18 eV above the valence-band top and 6.00 eV below the conduction-band bottom. (+2/+1) lies 2.04 eV above the valence-band top and 5.14 eV below the conduction-band bottom. (+1/0) lies 3.00 eV above the valence-band top and 4.18 eV below the conduction-band bottom. (0/−2) lies 5.60 eV above the valence-band top and 1.58 eV below the conduction-band bottom. It takes more than one electron at once, but there the charge −1 lies 0.10 eV higher, so near that a negative U isn't shown. (−2/−3) lies 6.43 eV above the valence-band top and 0.75 eV below the conduction-band bottom.", "Counting from the valence-band top, the study from r²SCAN's energies, in the same gap, has (+3/+2) at 1.28 eV; (+2/+1) at 2.20 eV; (+1/0) at 3.13 eV; (0/−2) at 5.65 eV; (−2/−3) at 6.51 eV.", "At a charge of 0, with three unpaired electrons and 76% of the atoms' spin on one Ir, it has 4 O at 2.06 Å, where Mg had 4 O at 1.94 Å. At a charge of +3, it has 4 O at 1.83 to 1.89 Å, where Mg had 4 O at 1.94 Å.", "The defect's own relaxation in HSE06 gained 0.12 eV at +5, 0.16 eV at +4, 0.07 eV at +3, 0.05 eV at +2, 0.04 eV at +1, 0.02 eV at 0, 0.02 eV at −1, 0.02 eV at −2 and 0.02 eV at −3.", "At a charge of +1 the defect can capture an electron from the conduction-band bottom, which frees 4.18 eV. The atoms then move, by 2.9 amu^½ Å in mass-weighted distance, and give 1.32 eV to phonons, so the emission peaks at 2.86 eV. Of that relaxation, 0.45 eV is the correction for the cell's size, mostly for the ions' polarisation beyond it. The motion and its forces are only those within the cell. By the forces that set off that motion, the phonons' mean energy is 80 meV, and so the Huang–Rhys factor is 16. That makes the band 0.77 eV wide at half its height in the cold, and 0.80 eV at 300 K. The two states' parabolas cross 1.5 eV up, which is the classical barrier to capture without light. Any error in HSE06's gap passes into these energies. Stiff modes rule the phonons' mean energy, so the Huang–Rhys factor is a lower bound. This isn't the light of a transition within Ir's own d or f shells, which wasn't calculated. This hybrid's light, as it's calculated here, wasn't checked against measurement.", "Where Ir has a partly filled d or f shell, its levels are less sure, since its starting structures and spins come from semilocal functionals, and a hybrid too can misplace such a shell.", "HSE06 often makes so wide a gap too narrow, by a few tenths of an eV or, in the widest, by over 2 eV, so levels may lie further from one edge or both than is given, and one just inside the true gap may be missed."], "on DD-RSH-CAM": ["Our DFT code then relaxed the perfect cell and nine of the defect's structures in DD-RSH-CAM, on the same lattice. The perfect cell's atoms moved by up to 0.01 Å, which gained 0.05 eV, and the defect's structures were given the same moves beforehand. The valence-band top and the gap of 9.24 eV are DD-RSH-CAM's by our DFT code for the crystal's own cell, whose atoms were relaxed likewise, but on a k-mesh and with its symmetry kept. That narrowed the gap by 0.02 eV. DD-RSH-CAM's share of exact exchange falls from 100% at short range to 34% at long range, which is the inverse of the crystal's electronic permittivity, and is half way between at 0.3 Å.", "A charge of +5 isn't counted, since its last carriers may belong to the host, and stay near the defect only in so small a cell. But it may be a real state of the defect.", "At each structure's end our DFT code searched for a lower electronic state, with the net spin free. The atoms were held in that search, so it can miss a state that is lower only once they have moved. For the states that count it found none more than 0.03 eV lower.", "With r²SCAN, VASP also relaxed the states that are stable or nearly so in a larger supercell, of 182 atoms whose images lie 12.8 Å apart, and corrected them likewise. That changed their energies by +0.04 eV at +3, +0.05 eV at +2, +0.03 eV at +1, −0.03 eV at 0, +0.08 eV at −1, +0.19 eV at −2 and +0.29 eV at −3. DD-RSH-CAM wasn't run in that cell, and its energies at those charges are given the same changes. A still larger cell might move a level by up to as much again, either way. Any other charge takes the change of the nearest one that was repeated.", "As the Fermi level rises through the gap, the defect's charge seems to go from +5 to +3, then +2, then +1, then 0, then −2, then −3. (+5/+3) isn't settled, and came out 0.40 eV above the valence-band top and 8.84 eV below the conduction-band bottom. It takes more than one electron at once, but there the charge +4 lies 0.09 eV higher, so near that a negative U isn't shown. (+3/+2) lies 2.29 eV above the valence-band top and 6.94 eV below the conduction-band bottom. (+2/+1) lies 3.14 eV above the valence-band top and 6.09 eV below the conduction-band bottom. (+1/0) lies 3.97 eV above the valence-band top and 5.27 eV below the conduction-band bottom. (0/−2) lies 7.27 eV above the valence-band top and 1.96 eV below the conduction-band bottom. It takes more than one electron at once (negative U), and there the charge −1 lies 0.19 eV higher. (−2/−3) lies 8.02 eV above the valence-band top and 1.21 eV below the conduction-band bottom.", "Counting from the valence-band top, the study from r²SCAN's energies, in HSE06's gap of 7.2 eV, has (+3/+2) at 1.28 eV; (+2/+1) at 2.20 eV; (+1/0) at 3.13 eV; (0/−2) at 5.65 eV; (−2/−3) at 6.51 eV. That puts (+3/+2) 5.90 eV, (+2/+1) 4.98 eV, (+1/0) 4.05 eV, (0/−2) 1.53 eV and (−2/−3) 0.68 eV below HSE06's conduction-band bottom.", "The defect's own relaxation in DD-RSH-CAM gained 1.20 eV at +5, 0.47 eV at +4, 0.23 eV at +3, 0.14 eV at +2, 0.07 eV at +1, 0.02 eV at 0, 0.09 eV at −1, 0.06 eV at −2 and 0.06 eV at −3.", "At a charge of +1 the defect can capture an electron from the conduction-band bottom, which frees 5.27 eV. The atoms then move, by 2.8 amu^½ Å in mass-weighted distance, and give 1.51 eV to phonons, so the emission peaks at 3.76 eV. Of that relaxation, 0.46 eV is the correction for the cell's size, mostly for the ions' polarisation beyond it. The motion and its forces are only those within the cell. By the forces that set off that motion, the phonons' mean energy is 83 meV, and so the Huang–Rhys factor is 18. That makes the band 0.83 eV wide at half its height in the cold, and 0.87 eV at 300 K. The two states' parabolas cross 2.3 eV up, which is the classical barrier to capture without light. Any error in DD-RSH-CAM's gap passes into these energies. Stiff modes rule the phonons' mean energy, so the Huang–Rhys factor is a lower bound. This isn't the light of a transition within Ir's own d or f shells, which wasn't calculated. This hybrid's light, as it's calculated here, wasn't checked against measurement.", "Where Ir has a partly filled d or f shell, its levels are less sure, since its starting structures and spins come from semilocal functionals, and a hybrid too can misplace such a shell. At a charge of +5 the correction for the cell's size is 4.9 eV. It takes the charge as a point, and hasn't been tested here at so high a charge, so what rests on that state is less sure than usual.", "In our tests on oxides of Zn, Cd or main-group metals, DD-RSH-CAM's gap was usually wider than the measured one, in nine of them by 0.7 eV on average. So this gap may be too wide, and levels may lie nearer one edge or both than is given.", "The search can miss holes that are trapped on separate anions, and the hybrid was given a further start for them only where its notes say so, on one choice of atoms. So a state with several holes may lie lower than any here, by some tenths of an eV or more, which would move or add levels on the valence band's side."]}, "run_times": ["HSE06 single point, with a search for lower states, in our DFT code, 2 runs (84 atoms): 163 to 300 s each on 8 vCPUs (AMD EPYC).", "HSE06 relaxation, with a search for lower states, in our DFT code, 11 runs (84 atoms): 75 to 1,897 s each on 8 vCPUs (AMD EPYC, Intel Xeon).", "HSE06 band edges of the host in our DFT code (14 atoms): 12 s on 16 vCPUs (AMD EPYC).", "HSE06 relaxation of the host's own cell in our DFT code (14 atoms): 20 s on 8 vCPUs (AMD EPYC).", "HSE06 band edges of the host in our DFT code (14 atoms): 80 s on 8 vCPUs (Intel Xeon).", "DD-RSH-CAM single point, with a search for lower states, in our DFT code, 2 runs (84 atoms): 335 to 584 s each on 8 vCPUs (AMD EPYC).", "DD-RSH-CAM relaxation, with a search for lower states, in our DFT code, 11 runs (84 atoms): 305 to 5,067 s each on 8 vCPUs (AMD EPYC, Intel Xeon).", "DD-RSH-CAM band edges of the host in our DFT code (14 atoms): 18 s on 16 vCPUs (AMD EPYC).", "DD-RSH-CAM relaxation of the host's own cell in our DFT code (14 atoms): 108 s on 8 vCPUs (Intel Xeon).", "DD-RSH-CAM band edges of the host in our DFT code (14 atoms): 52 s on 8 vCPUs (AMD EPYC).", "HSE06 single point of a reference in our DFT code, 2 runs (1 to 2 atoms): 20 to 24 s each on 8 vCPUs (AMD EPYC).", "r²SCAN single point, with a search for lower states, in our DFT code, 7 runs (84 atoms): 38 to 155 s each on 8 vCPUs (AMD EPYC, Intel Xeon).", "r²SCAN single point of a reference in our DFT code, 2 runs (1 to 2 atoms): 4 to 5 s each on 8 vCPUs (AMD EPYC).", "G₀W₀ of the host in our DFT code (14 atoms): 21 s on 16 vCPUs (Intel Xeon).", "G₀W₀ of a doped supercell in our DFT code, 2 runs (84 atoms): 54 to 56 s each on 16 vCPUs (Intel Xeon)."]}